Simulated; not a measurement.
{"property": "capture of carriers at a defect's level", "host": "monoclinic HfO₂", "formula": "HfO2", "space_group": "P2_1/c", "defect": "Sn on a site of Hf next to an interstitial O", "symbol": "Sn_Hf–O_i", "level": "(+1/0)", "method": "Every value is calculated by DFT, and not measured, in our plane-wave PAW DFT code. Each is under its method's name: the screened hybrid HSE06; DD-r²SCAN, which is r²SCAN with a share of 1/ε∞ = 0.22 of unscreened exact exchange; the middle-range hybrid HISS; or plain r²SCAN, whose gap is too narrow. The cell has 144 sites, on r²SCAN's lattice, with one mean-value k-point and smooth cutoffs centred on 510 eV (HSE06 and HISS) and 540 eV (DD-r²SCAN and r²SCAN). Each charge's start came from a search of many sites, shapes and spins in r²SCAN and HSE06, on an earlier build. HSE06 relaxed those starts. To find two states that a downhill path joins, one charge's structure is then given the other charge and relaxed. Each method relaxed both states at those spins, and followed each along the line through the minima, with closed shells kept unpolarised. Lower electronic states were searched for at both minima's structures, and not at the other points. The points take a looser SCF tolerance than the default, which moved a test's energy by under 0.2 meV. Where the carrier leaves its orbital on the defect, the difference of the two curves is extended as a straight line. Levels have Kumagai and Oba's correction (Phys. Rev. B 89, 195205), and count from that method's own band edges. The ions beyond the cell are added, as a second vibration that a point charge displaces, to the relaxation energies, Huang–Rhys factors, light, barriers and cross-sections. Cross-sections follow Alkauskas, Yan and Van de Walle (Phys. Rev. B 90, 075202), on each method's anharmonic curves. All take HSE06's electron–phonon coupling with the bands within 26 meV of the edge, uncorrected for the cell's charge, and a point charge's Sommerfeld factor at HSE06's harmonic mean mass. That analysis is by our own code. There is no spin–orbit coupling, dispersion term, vibrational entropy or narrowing of the gap by vibrations.", "lab_check": {"result": "This kind missed most of the marks that were set before it was compared with measurements. Only its levels passed. The figures are HSE06's, mostly for Si, Ge and GaN, and no gate oxide or silicon nitride was checked.", "levels": "Passed in HSE06 and DD-r²SCAN, and missed in the other two. 55 of 57 were found, and missed by 0.13 eV on average (10% of the gap), and by up to 0.67. DD-r²SCAN's missed by 0.13, HISS's by 0.18 and r²SCAN's by 0.28. Differences within a host missed by 0.14 eV, which is 90% of their mean size, though those over 0.2 eV had the right sign in 93% of pairs. The only three in oxides (Ga₂O₃ and ZnO) were all about 0.4 eV too shallow (34 to 71% of their depth). HSE06's gaps of GaN and AlN are 8% too narrow, and the other hybrids' 5 to 16% too wide. Oxides' gaps may be further off.", "relaxation_energies": "Missed. 20 were too large by 0.17 eV on average (53% of the measured mean), as an offset and not a factor, and the other hybrids' were larger still. In GaN about 0.07 eV of that comes from how the measured ones are defined. Changes within a host were good to 28%, and those over 0.1 eV had the right sign in 96% of pairs. Ten phonon energies were 37% too low, largely as they leave out the ions beyond the cell.", "light": "Missed. All 16 energies were too low, by 0.45 eV on average (17%; DD-r²SCAN's missed by 12% and HISS's by 11%) and by up to 1.3 in ZnO, though changes over 0.2 eV within a host all had the right sign. Ten widths in GaN were within 11% on average, but their order was unreliable.", "cross_sections": "Missed badly. 30 of 44 got a value. The 16 that release under three times their relaxation energy were off by a median factor of 10, and by up to 10⁵. The other 14 were off by a median factor of about 6,000, and by up to 10¹⁰ or more, nearly all too low, as were all 7 at attractive centres.", "barriers": "Missed. The cross-sections' own had a value for only 11, which missed by 0.02 eV on average, or as much as their size. Of the 16 classical barriers on the curves, 8 were under 0.1 eV, and the rest were 0.12 to 2.3 eV. So a high barrier or a small cross-section here doesn't show that the real capture is slow."}, "known_error": "A random sample, of 69 levels of 25 defects, was repeated in HSE06 in a cell about twice as large, at one k-point. In gaps over 2 eV the levels moved by 0.3% of the gap on average, the relaxation energies by 1.5% of their mean and the barriers by 5% of theirs. In narrower gaps those were 1.3%, 7% and 27%, the last mostly in a few cases. Cross-sections typically moved under twofold, but at worst by over 10⁵ (in Ge). By the later, fuller set of those repeats, about one in nine distances between the minima, and one in seven Huang–Rhys factors, moved by 10% or more. Searching 26 crossings in all coordinates changed their barriers by about 20% of their mean, and lowered 5 by over 0.1 eV. In a small cell, VASP's HSE06 repeated 172 sums of the two relaxation energies to 0.3% of their mean in the wider gaps, and to 0.5% in the narrower. In one more it ended in another electronic state, and was 55% higher. A barrier that rests on an extended curve is rough. Searching 61 defects again, with three times the random moves, found a lower state at 7 of their 183 stable charges (4%).", "definitions": "Q is the mass-weighted distance along the straight line from the higher charge's minimum (x = 0) to the lower's (x = 1). A charge's relaxation energy is its energy at the other's structure above its own minimum. Its phonon energy is from the cell's curvature along Q about that minimum, and its Huang–Rhys factor counts the phonons in its relaxation. A barrier on the curves is the least classical energy at which the two states meet, with the carrier at its band's edge. Tunnelling or a crossing off the line can make a real activation energy far lower, and a repulsive centre's field adds to it. Marcus's is (released − λ)²/4λ, for the mean relaxation energy λ, where the two are within twofold. A capture is inverted if it releases more than the final charge's relaxation energy. Light's energies are vertical ones, between the level and that band's edge. They're given where they lie in the gap and both charges keep the carrier on the defect, and don't show that it glows. A width is at half height, for a Gaussian. It takes one vibration along the line for all those in the cell, and so is narrower than they would give wherever soft and stiff ones both take part. A cross-section is for direct capture by many phonons alone, into one final structure, and is the coefficient over √(3kT/m), with the density-of-states mass. It leaves out capture through excited or hydrogen-like states, other vibrations, Auger capture and light, so a real one can be far larger. The carrier is taken to be in its band, though many oxides trap holes by themselves. A host's atom between the sites, with an empty site beside it, has sometimes just swung aside by about 1 Å, with its bonds whole. A small v is a vacancy.", "notes_with_values_in_HSE06_unless_they_name_another_method": ["In this host HSE06 traps a hole with no defect, about 0.11 eV from its band's edge. So a defect binds one only by as much as its level is deeper than that.", "Some of these results are doubtful; see the notes after them."], "band_gap_eV": {"HSE06": 5.72, "DD-r²SCAN": 6.58, "HISS": 6.58, "r²SCAN": 4.59}, "level_above_valence_band_eV": {"HSE06": 1.3, "DD-r²SCAN": 1.69, "HISS": 1.7, "r²SCAN": 0.69}, "distance_between_the_minima_u½Å": {"HSE06": 3.32, "DD-r²SCAN": 3.36, "HISS": 3.48, "r²SCAN": 3.05}, "longest_move_of_an_atom_Å": {"HSE06": 0.26, "DD-r²SCAN": 0.26, "HISS": 0.25, "r²SCAN": 0.25}, "part_of_each_relaxation_energy_from_ions_beyond_the_cell_eV": 0.28, "states": [{"charge": 1, "net_spin_μB": 1, "structure_in_HSE06": "One O lies between the sites, with 1 O at 1.35 Å and 2 Hf at 2.16 to 2.56 Å. One Sn lies on a 7-fold site of Hf, with 7 O at 2.03 to 2.40 Å. Those two atoms are 2.83 Å apart.", "relaxation_is_a_rough_one_from_an_extended_curve_in": "r²SCAN", "relaxation_energy_eV": {"HSE06": 1.22, "DD-r²SCAN": 1.3, "HISS": 1.45, "r²SCAN": 0.96}, "phonon_energy_meV": {"HSE06": 28, "DD-r²SCAN": 29, "HISS": 29, "r²SCAN": 26}, "Huang_Rhys_factor": {"HSE06": 37.0, "DD-r²SCAN": 39.0, "HISS": 44.0, "r²SCAN": 29.0}}, {"charge": 0, "net_spin_μB": 0, "structure_in_HSE06": "One O lies between the sites, with 1 O at 1.44 Å and 3 Hf at 2.05 to 2.89 Å. One Sn lies on a 7-fold site of Hf, with 7 O at 2.01 to 2.36 Å. Those two atoms are 2.84 Å apart.", "relaxation_energy_eV": {"HSE06": 1.5, "DD-r²SCAN": 1.58, "HISS": 1.7, "r²SCAN": 1.28}, "phonon_energy_meV": {"HSE06": 32, "DD-r²SCAN": 33, "HISS": 33, "r²SCAN": 31}, "Huang_Rhys_factor": {"HSE06": 42.0, "DD-r²SCAN": 43.0, "HISS": 46.0, "r²SCAN": 36.0}}], "electron_capture": {"reaction": "Sn_Hf–O_i(+1) + e⁻ → Sn_Hf–O_i(0)", "centre": "attractive", "energy_released_eV": {"HSE06": 4.42, "DD-r²SCAN": 4.89, "HISS": 4.88, "r²SCAN": 3.89}, "Marcus's_barrier_eV": {"HSE06": 1.72, "DD-r²SCAN": 2.07, "HISS": 1.73, "r²SCAN": 1.72}, "emitted_light_eV": {"HSE06": 2.92, "DD-r²SCAN": 3.31, "HISS": 3.18, "r²SCAN": 2.62}, "its_width_at_0_K_eV": {"HSE06": 0.58, "DD-r²SCAN": 0.59, "HISS": 0.6, "r²SCAN": 0.55}, "absorbed_light_that_frees_the_carrier_eV": {"HSE06": 5.65, "DD-r²SCAN": 6.18, "HISS": 6.33}, "doubts_on_the_cross_section": "An attractive centre often captures much faster through its hydrogen-like states.", "direct_multiphonon_cross_section_at_300_K_cm²": {"HSE06": "under 1e-24", "DD-r²SCAN": "under 1e-24", "HISS": "under 1e-24", "r²SCAN": "under 1e-24"}, "in_HSE06": {"coupling_eV_per_u½Å": 0.005, "coupling_taken_at": "Sn_Hf–O_i(0)", "Sommerfeld_factor_at_300_K": 10.0}}, "hole_capture": {"reaction": "Sn_Hf–O_i(0) + h⁺ → Sn_Hf–O_i(+1)", "centre": "neutral", "energy_released_eV": {"HSE06": 1.3, "DD-r²SCAN": 1.69, "HISS": 1.7, "r²SCAN": 0.69}, "barrier_rests_on_an_extended_curve_in": "HSE06, DD-r²SCAN, HISS and r²SCAN", "barrier_on_the_curves_eV": {"HSE06": 0.0, "DD-r²SCAN": 0.05, "HISS": 0.02, "r²SCAN": 0.02}, "Marcus's_barrier_eV": {"HSE06": 0.0, "DD-r²SCAN": 0.01, "HISS": 0.0, "r²SCAN": 0.04}, "emitted_light_eV": {"HSE06": 0.07, "DD-r²SCAN": 0.4, "HISS": 0.25}, "absorbed_light_that_frees_the_carrier_eV": {"HSE06": 2.8, "DD-r²SCAN": 3.27, "HISS": 3.4, "r²SCAN": 1.97}, "doubts_on_the_cross_section": "A value over 1.4e-14 cm² passes what s-wave scattering allows at 300 K, so it only shows that the capture is very fast.", "direct_multiphonon_cross_section_at_300_K_cm²": {"HSE06": 2.6e-14, "DD-r²SCAN": 8.5e-15, "HISS": 1.8e-14, "r²SCAN": 9.9e-15}, "its_range_among_the_hybrids_in_decades": 0.5, "in_HSE06": {"coupling_eV_per_u½Å": 0.024, "coupling_taken_at": "Sn_Hf–O_i(+1)", "Sommerfeld_factor_at_300_K": 1.0, "coefficient_at_300_K_cm³_per_s": 1.7e-07, "cross_section_cm²": {"150 K": 3.9e-14, "450 K": 1.9e-14}, "its_activation_energy_near_300_K_eV": -0.02}}, "agreement_between_methods": {"the_level_lies": {"in the gap's lower half": "HSE06, DD-r²SCAN, HISS and r²SCAN"}, "the_lower_barrier_on_the_curves_is": {"the hole's": "HSE06, DD-r²SCAN, HISS and r²SCAN"}, "the_electron's_capture_is": {"inverted": "HSE06, DD-r²SCAN, HISS and r²SCAN"}, "the_hole's_capture_is": {"inverted": "HSE06, DD-r²SCAN and HISS", "not inverted": "r²SCAN"}, "range_of_λ_among_the_hybrids_as_percent_of_its_mean": 15}, "atoms_in_HSE06": {"orbital_that_takes_the_carrier": "By Löwdin's projections at x = 0.5 and one k-point, which can make like atoms differ, it has 45% on O1 (mostly p), 20% on O8 (mostly p), 14% on O2 (mostly p) and 6% on O3 (mostly p), and 1% on the half of the atoms that is furthest from the defect.", "bonds_and_near_distances_that_change_most_Å_from_+1_to_0": ["O2–Sn1 2.404 → 2.173", "O1–O8 2.19 → 2.40", "Hf1–O1 2.165 → 2.052", "Hf3–O1 2.985 → 2.889", "O9–Sn1 2.265 → 2.359", "O2–O1 1.350 → 1.440", "Hf1–O6 2.270 → 2.344"], "columns": "atom | place at x = 0, in Å from the defect's middle | move to x = 1, in Å | moments at x = 0 and 1, in μB | Bader charges likewise", "nearest_atoms": ["O1 | -0.60 -1.03 -0.76 | -0.06 0.02 -0.08 | 0.52 0.00 | -0.32 -0.66", "Sn1 | 0.60 1.03 0.76 | -0.03 -0.01 -0.05 | 0.01 0.00 | 2.61 2.62", "O2 | -0.34 0.18 -1.28 | 0.10 0.14 0.10 | 0.17 0.00 | -0.63 -0.78", "O3 | -0.59 -0.44 1.48 | -0.01 0.06 0.07 | 0.07 0.00 | -1.30 -1.32", "O5 | -1.13 2.02 0.32 | -0.03 0.05 0.02 | 0.01 0.00 | -1.34 -1.34", "O6 | 2.00 -0.17 -0.30 | 0.05 -0.01 0.04 | 0.00 0.00 | -1.38 -1.39", "Hf1 | 1.13 -1.37 -2.02 | -0.12 -0.01 0.03 | 0.00 0.00 | 2.76 2.76", "O8 | -0.59 -2.51 -2.38 | 0.07 -0.21 -0.13 | 0.18 0.00 | -1.25 -1.34", "O9 | 1.75 -0.11 2.34 | 0.02 -0.03 0.03 | 0.00 0.00 | -1.39 -1.39", "O10 | -1.12 -3.18 0.39 | 0.03 0.00 -0.03 | 0.00 0.00 | -1.35 -1.35", "O11 | -3.01 -0.13 -0.29 | -0.02 0.02 0.01 | 0.00 0.00 | -1.40 -1.40", "Hf3 | -2.07 1.45 -1.53 | 0.04 -0.01 0.01 | 0.00 0.00 | 2.75 2.75", "O12 | -0.24 -3.14 -4.89 | 0.04 0.05 -0.10 | 0.01 0.00 | -1.35 -1.35"]}, "curves_in_HSE06": {"columns": "x | Q in u½Å | the cell's energy in eV above its own minimum, of Sn_Hf–O_i(+1) | of Sn_Hf–O_i(0). Brackets mark a point that the curve leaves out, as one charge's electrons are changing their state there or before it, and a dash one that wasn't obtained.", "points": ["-1.53 | -5.07 | 2.622 | 6.829", "-1.14 | -3.77 | 1.411 | 5.008", "-0.75 | -2.50 | 0.606 | 3.481", "-0.37 | -1.23 | 0.145 | 2.209", "0.00 | 0.00 | 0.000 | 1.220", "0.25 | 0.83 | 0.064 | 0.703", "0.50 | 1.66 | 0.251 | 0.320", "0.75 | 2.49 | 0.550 | 0.082", "1.00 | 3.32 | 0.938 | 0.000", "1.33 | 4.41 | (1.452) | 0.148", "1.66 | 5.50 | – | 0.609", "1.99 | 6.60 | – | 1.409", "2.33 | 7.73 | – | 2.610"]}, "host_crystal": {"primitive_cell_Å": ["5.1136 0.0000 -0.0068", "0.0000 5.1816 0.0000", "-0.8647 0.0000 5.2237"], "supercell_matrix": [[-1, 2, -1], [1, 2, 1], [2, -1, -1]], "nearest_image_Å": 12.4, "means_over_directions_in_r²SCAN": {"optical_permittivity": 4.55, "static_permittivity": 17.6, "mean_longitudinal_optical_phonon_meV": 83}, "masses_of_one_band_and_valley_in_HSE06": {"electron": {"density_of_states": 1.6, "harmonic_mean": 1.3}, "hole": {"density_of_states": 3.1, "harmonic_mean": 2.7}}}, "notes_on_the_results": {"notes_with_values_in_HSE06_unless_they_name_another_method": ["This Sn_Hf–O_i(0) lies 0.28 eV above the lowest that was found at that charge, which is no longer the defect as it's named. The level between the two charges' lowest states is at 1.01 eV from the valence band's edge."]}, "run_times": ["HSE06 relaxation and search for lower electronic states in our DFT code, 4 runs (145 atoms): 29 to 43 s each on one H100.", "HSE06 in our DFT code: both charges' relaxations, the points of both curves, and the searches for lower electronic states (145 atoms): 206 s on one H100.", "HSE06 relaxation of the perfect supercell, and band edges in the primitive cell, in our DFT code (144 atoms): 19 s on one H200.", "HSE06 electron–phonon couplings with the band edges in our DFT code (145 atoms): 160 s on one H100.", "DD-r²SCAN in our DFT code: both charges' relaxations, the points of both curves, and the searches for lower electronic states (145 atoms): 261 s on one H100.", "DD-r²SCAN relaxation of the perfect supercell, and band edges in the primitive cell, in our DFT code (144 atoms): 17 s on one H200.", "HISS in our DFT code: both charges' relaxations, the points of both curves, and the searches for lower electronic states (145 atoms): 319 s on one H100.", "HISS relaxation of the perfect supercell, and band edges in the primitive cell, in our DFT code (144 atoms): 49 s on one H200.", "r²SCAN in our DFT code: both charges' relaxations, the points of both curves, and the searches for lower electronic states (145 atoms): 1,085 s on 32 vCPUs (AMD EPYC 9755).", "r²SCAN relaxation of the perfect supercell, and band edges in the primitive cell, in our DFT code (144 atoms): 20 s on 32 vCPUs (AMD EPYC)."]}